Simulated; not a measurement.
{"formula": "FeCo2Ni", "space_group": "I-4m2", "property": "Bader charges", "method": {"name": "r²SCAN, with Bader's analysis of the density", "program": "our DFT code", "known_error": "In our tests on over 100 crystals, our DFT code's and VASP's mean charges of an element differed by 0.01 e in the median, and by about 0.3 e at most, in perchlorates, where our DFT code's match a calculation with all the electrons."}, "notes": ["Sites are numbered by element in the order of the structure's list, and are given only where an element's atoms differ by 0.05 e or more.", "A Bader charge is not an oxidation state: in a salt it's usually smaller, and in an alloy it also counts how the atoms share the space.", "Our own script averages the atoms' charges, and gives any maximum of the density on a bond between two like atoms of a non-metal or metalloid to those atoms.", "Electrons between the atoms, as in an electride, count as an atom's unless the density has a maximum there.", "The remaining notes are on the crystal's structure and ground state.", "r²SCAN puts the magnetic metals Cr, Fe and Co too low in energy beside many of their compounds, so one that has been made can seem unstable, most of all where that element is among its competing phases.", "r²SCAN can give a metal moments that are too large, or that the real one lacks, and can choose the wrong order."], "caution": "The crystal's structure or ground state is in some doubt; see the notes after the results.", "values": {"mean_charges_e": {"Fe": 0.35, "Co": -0.03, "Ni": -0.3}, "charges_of_unlike_sites_e": {"Co1": 0.01, "Co2": -0.06}, "mean_basin_volumes_Å3": {"Fe": 10.4, "Co": 11.0, "Ni": 11.3}}, "structure": {"cell": {"a": 3.557, "c": 6.912}, "sites": [["Fe", "2a", 0, 0, 0], ["Co", "2b", 0, 0, 0.5], ["Co", "2c", 0, 0.5, 0.25], ["Ni", "2d", 0, 0.5, 0.75]], "relaxed_in": "r²SCAN", "starting_structure": "a calculated one from the Alexandria database"}, "ground_state": {"method": "r²SCAN", "program": "our DFT code", "energy_above_hull_meV_per_atom": 80, "magnetic_order": "ferromagnetic"}, "notes_on_the_results": {"notes": ["The remaining notes are on the crystal's structure and ground state.", "Another structure of this formula, one from Alexandria in space group P4/mmm, lies 14 meV per atom below the crystal."]}, "run_times": {"this_property": ["Our DFT code, r²SCAN single point with Bader charges (4 atoms, 4,800 k-points, spin-polarised): 3.2 min on 4 vCPUs (Intel Xeon)."]}}